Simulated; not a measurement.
{"formula": "C18H14BrN", "space_group": "P1", "property": "electric field gradients and quadrupole couplings", "method": {"name": "r²SCAN+rVV10", "program": "dft", "known_error": "In our tests on 74 crystals, 83 quadrupole couplings of various elements lay typically 10% from the measured ones, and within 25% four times in five, though small ones can be far off."}, "notes": ["The gradients are for atoms at rest. Vzz is the tensor's principal value of largest size. A coupling is the size of eQVzz/h, for the isotope's tabulated quadrupole moment Q (Stone, IAEA, INDC(NDS)-0833, 2021). A site's number counts its element's sites in the structure's order.", "Our tests had no ²H, and no ¹⁴N in a molecule. Where water or a CH₃, NH₃ or NH₄ group turns, a measured coupling is an average, and can be far smaller.", "The remaining notes are on the crystal's structure and ground state.", "In a crystal of molecules, the gap in r²SCAN+rVV10 was typically 35 to 45% narrower than by G₀W₀ in our tests."], "caution": "The crystal's structure or ground state is in some doubt; see the notes after the results.", "structure": {"cell": {"a": 6.891, "b": 9.01, "c": 12.026, "alpha": 79.04, "beta": 74.05, "gamma": 88.84}, "sites": [["C", "1a", 0, 0, 0], ["C", "1a", -0.0127, 0.8706, 0.9365], ["C", "1a", 0.0644, 0.0074, 0.4455], ["C", "1a", 0.0971, 0.4402, 0.8423], ["C", "1a", 0.1385, 0.2571, 0.2618], ["C", "1a", 0.1227, 0.2526, 0.6799], ["C", "1a", 0.2415, 0.0944, 0.4178], ["C", "1a", 0.1926, 0.065, 0.9887], ["C", "1a", 0.276, 0.2204, 0.3268], ["C", "1a", 0.283, 0.4216, 0.7645], ["C", "1a", 0.2937, 0.3267, 0.6849], ["C", "1a", 0.3675, 0.6845, 0.2986], ["C", "1a", 0.3822, 0.8266, 0.2273], ["C", "1a", 0.4663, 0.5552, 0.0064], ["C", "1a", 0.3909, 0.8754, 0.6675], ["C", "1a", 0.4302, 0.7835, 0.5833], ["C", "1a", 0.5359, 0.5978, 0.2995], ["C", "1a", 0.5222, 0.8831, 0.7354], ["C", "1a", 0.5701, 0.8815, 0.154], ["C", "1a", 0.6023, 0.6982, 0.5681], ["C", "1a", 0.6615, 0.4946, 0.995], ["C", "1a", 0.6785, 0.3337, 0.0598], ["C", "1a", 0.722, 0.3698, 0.9255], ["C", "1a", 0.6959, 0.7968, 0.7214], ["C", "1a", 0.7322, 0.7034, 0.6375], ["C", "1a", 0.7222, 0.6544, 0.2258], ["C", "1a", 0.742, 0.796, 0.1514], ["C", "1a", 0.8138, 0.2012, 0.2197], ["C", "1a", 0.8349, 0.307, 0.1217], ["C", "1a", 0.8275, 0.8728, 0.8776], ["C", "1a", 0.8439, 0.8025, 0.7868], ["C", "1a", 0.9232, 0.3636, 0.8419], ["C", "1a", 0.9252, 0.0441, 0.3809], ["C", "1a", 0.9389, 0.2713, 0.7589], ["C", "1a", 0.9612, 0.1684, 0.2869], ["C", "1a", 0.9443, 0.842, 0.0707], ["H", "1a", 0.0335, 0.9099, 0.5169], ["H", "1a", 0.0928, 0.5152, 0.9035], ["H", "1a", 0.067, 0.7834, 0.0985], ["H", "1a", 0.1681, 0.3565, 0.192], ["H", "1a", 0.131, 0.1826, 0.615], ["H", "1a", 0.1301, 0.8263, 0.8937], ["H", "1a", 0.3521, 0.0658, 0.4667], ["H", "1a", 0.2502, 0.8944, 0.2289], ["H", "1a", 0.4112, 0.2909, 0.307], ["H", "1a", 0.2576, 0.9434, 0.6794], ["H", "1a", 0.4165, 0.4815, 0.7662], ["H", "1a", 0.3283, 0.7784, 0.5295], ["H", "1a", 0.5363, 0.2712, 0.1024], ["H", "1a", 0.5227, 0.4886, 0.3577], ["H", "1a", 0.4914, 0.9585, 0.7981], ["H", "1a", 0.6001, 0.3259, 0.8988], ["H", "1a", 0.5782, 0.9922, 0.0985], ["H", "1a", 0.6344, 0.6269, 0.5026], ["H", "1a", 0.6765, 0.1302, 0.2528], ["H", "1a", 0.7785, 0.5751, 0.9918], ["H", "1a", 0.6916, 0.9326, 0.9109], ["H", "1a", 0.7878, 0.9748, 0.4025], ["H", "1a", 0.8051, 0.2127, 0.7557], ["H", "1a", 0.8655, 0.6353, 0.6268], ["H", "1a", 0.8546, 0.5871, 0.2258], ["H", "1a", 0.8807, 0.0803, 0.0022], ["H", "1a", 0.9724, 0.3772, 0.0852], ["H", "1a", 0.9806, 0.7411, 0.7579], ["N", "1a", 0.3042, 0.5987, 0.0174], ["N", "1a", 0.3517, 0.1143, 0.9783], ["Br", "1a", 0.1118, 0.6052, 0.3976], ["Br", "1a", 0.548, 0.2932, 0.5811]], "relaxed_in": "r²SCAN+rVV10", "starting_structure": "a measured one from the Crystallography Open Database"}, "values": {"sites": {"C1": {"Vzz_1e21_V_per_m2": 2.48, "asymmetry": 0.65}, "C2": {"Vzz_1e21_V_per_m2": 1.87, "asymmetry": 0.5}, "C3": {"Vzz_1e21_V_per_m2": 3.03, "asymmetry": 0.12}, "C4": {"Vzz_1e21_V_per_m2": 2.66, "asymmetry": 0.02}, "C5": {"Vzz_1e21_V_per_m2": 2.84, "asymmetry": 0.15}, "C6": {"Vzz_1e21_V_per_m2": 2.68, "asymmetry": 0.22}, "C7": {"Vzz_1e21_V_per_m2": 2.95, "asymmetry": 0.11}, "C8": {"Vzz_1e21_V_per_m2": -3.73, "asymmetry": 0.03}, "C9": {"Vzz_1e21_V_per_m2": 3.03, "asymmetry": 0.15}, "C10": {"Vzz_1e21_V_per_m2": 2.65, "asymmetry": 0.21}, "C11": {"Vzz_1e21_V_per_m2": -3.52, "asymmetry": 0.74}, "C12": {"Vzz_1e21_V_per_m2": -3.48, "asymmetry": 0.71}, "C13": {"Vzz_1e21_V_per_m2": 2.65, "asymmetry": 0.21}, "C14": {"Vzz_1e21_V_per_m2": -3.74, "asymmetry": 0.02}, "C15": {"Vzz_1e21_V_per_m2": 2.96, "asymmetry": 0.17}, "C16": {"Vzz_1e21_V_per_m2": 2.92, "asymmetry": 0.13}, "C17": {"Vzz_1e21_V_per_m2": 2.59, "asymmetry": 0.22}, "C18": {"Vzz_1e21_V_per_m2": 2.8, "asymmetry": 0.13}, "C19": {"Vzz_1e21_V_per_m2": 2.7, "asymmetry": 0.02}, "C20": {"Vzz_1e21_V_per_m2": 3.11, "asymmetry": 0.08}, "C21": {"Vzz_1e21_V_per_m2": 2.5, "asymmetry": 0.63}, "C22": {"Vzz_1e21_V_per_m2": 1.88, "asymmetry": 0.52}, "C23": {"Vzz_1e21_V_per_m2": 1.9, "asymmetry": 0.53}, "C24": {"Vzz_1e21_V_per_m2": 2.82, "asymmetry": 0.31}, "C25": {"Vzz_1e21_V_per_m2": 2.82, "asymmetry": 0.22}, "C26": {"Vzz_1e21_V_per_m2": 2.78, "asymmetry": 0.07}, "C27": {"Vzz_1e21_V_per_m2": 2.45, "asymmetry": 0.52}, "C28": {"Vzz_1e21_V_per_m2": 2.64, "asymmetry": 0.43}, "C29": {"Vzz_1e21_V_per_m2": 2.36, "asymmetry": 0.68}, "C30": {"Vzz_1e21_V_per_m2": 2.45, "asymmetry": 0.67}, "C31": {"Vzz_1e21_V_per_m2": 2.57, "asymmetry": 0.47}, "C32": {"Vzz_1e21_V_per_m2": 2.42, "asymmetry": 0.56}, "C33": {"Vzz_1e21_V_per_m2": 2.91, "asymmetry": 0.18}, "C34": {"Vzz_1e21_V_per_m2": 2.78, "asymmetry": 0.08}, "C35": {"Vzz_1e21_V_per_m2": 2.82, "asymmetry": 0.3}, "C36": {"Vzz_1e21_V_per_m2": 1.92, "asymmetry": 0.49}, "H1": {"Vzz_1e21_V_per_m2": 2.89, "asymmetry": 0.06, "isotope": "2H", "quadrupole_coupling_size_MHz": 0.2, "highest_NQR_line_MHz": 0.153}, "H2": {"Vzz_1e21_V_per_m2": 2.82, "asymmetry": 0.07, "isotope": "2H", "quadrupole_coupling_size_MHz": 0.195, "highest_NQR_line_MHz": 0.15}, "H3": {"Vzz_1e21_V_per_m2": 2.75, "asymmetry": 0.11, "isotope": "2H", "quadrupole_coupling_size_MHz": 0.19, "highest_NQR_line_MHz": 0.148}, "H4": {"Vzz_1e21_V_per_m2": 2.84, "asymmetry": 0.07, "isotope": "2H", "quadrupole_coupling_size_MHz": 0.196, "highest_NQR_line_MHz": 0.151}, "H5": {"Vzz_1e21_V_per_m2": 2.87, "asymmetry": 0.06, "isotope": "2H", "quadrupole_coupling_size_MHz": 0.198, "highest_NQR_line_MHz": 0.152}, "H6": {"Vzz_1e21_V_per_m2": 2.78, "asymmetry": 0.09, "isotope": "2H", "quadrupole_coupling_size_MHz": 0.192, "highest_NQR_line_MHz": 0.148}, "H7": {"Vzz_1e21_V_per_m2": 2.86, "asymmetry": 0.06, "isotope": "2H", "quadrupole_coupling_size_MHz": 0.197, "highest_NQR_line_MHz": 0.151}, "H8": {"Vzz_1e21_V_per_m2": 2.86, "asymmetry": 0.06, "isotope": "2H", "quadrupole_coupling_size_MHz": 0.198, "highest_NQR_line_MHz": 0.151}, "H9": {"Vzz_1e21_V_per_m2": 2.9, "asymmetry": 0.05, "isotope": "2H", "quadrupole_coupling_size_MHz": 0.2, "highest_NQR_line_MHz": 0.153}, "H10": {"Vzz_1e21_V_per_m2": 2.87, "asymmetry": 0.06, "isotope": "2H", "quadrupole_coupling_size_MHz": 0.198, "highest_NQR_line_MHz": 0.151}, "H11": {"Vzz_1e21_V_per_m2": 2.87, "asymmetry": 0.06, "isotope": "2H", "quadrupole_coupling_size_MHz": 0.198, "highest_NQR_line_MHz": 0.152}, "H12": {"Vzz_1e21_V_per_m2": 2.88, "asymmetry": 0.07, "isotope": "2H", "quadrupole_coupling_size_MHz": 0.199, "highest_NQR_line_MHz": 0.152}, "H13": {"Vzz_1e21_V_per_m2": 2.77, "asymmetry": 0.09, "isotope": "2H", "quadrupole_coupling_size_MHz": 0.192, "highest_NQR_line_MHz": 0.148}, "H14": {"Vzz_1e21_V_per_m2": 2.86, "asymmetry": 0.06, "isotope": "2H", "quadrupole_coupling_size_MHz": 0.198, "highest_NQR_line_MHz": 0.151}, "H15": {"Vzz_1e21_V_per_m2": 2.84, "asymmetry": 0.07, "isotope": "2H", "quadrupole_coupling_size_MHz": 0.196, "highest_NQR_line_MHz": 0.151}, "H16": {"Vzz_1e21_V_per_m2": 2.74, "asymmetry": 0.11, "isotope": "2H", "quadrupole_coupling_size_MHz": 0.189, "highest_NQR_line_MHz": 0.147}, "H17": {"Vzz_1e21_V_per_m2": 2.85, "asymmetry": 0.07, "isotope": "2H", "quadrupole_coupling_size_MHz": 0.197, "highest_NQR_line_MHz": 0.151}, "H18": {"Vzz_1e21_V_per_m2": 2.9, "asymmetry": 0.06, "isotope": "2H", "quadrupole_coupling_size_MHz": 0.2, "highest_NQR_line_MHz": 0.153}, "H19": {"Vzz_1e21_V_per_m2": 2.78, "asymmetry": 0.08, "isotope": "2H", "quadrupole_coupling_size_MHz": 0.192, "highest_NQR_line_MHz": 0.148}, "H20": {"Vzz_1e21_V_per_m2": 2.84, "asymmetry": 0.1, "isotope": "2H", "quadrupole_coupling_size_MHz": 0.197, "highest_NQR_line_MHz": 0.153}, "H21": {"Vzz_1e21_V_per_m2": 2.79, "asymmetry": 0.08, "isotope": "2H", "quadrupole_coupling_size_MHz": 0.193, "highest_NQR_line_MHz": 0.148}, "H22": {"Vzz_1e21_V_per_m2": 2.83, "asymmetry": 0.07, "isotope": "2H", "quadrupole_coupling_size_MHz": 0.196, "highest_NQR_line_MHz": 0.15}, "H23": {"Vzz_1e21_V_per_m2": 2.84, "asymmetry": 0.08, "isotope": "2H", "quadrupole_coupling_size_MHz": 0.196, "highest_NQR_line_MHz": 0.151}, "H24": {"Vzz_1e21_V_per_m2": 2.84, "asymmetry": 0.08, "isotope": "2H", "quadrupole_coupling_size_MHz": 0.196, "highest_NQR_line_MHz": 0.151}, "H25": {"Vzz_1e21_V_per_m2": 2.84, "asymmetry": 0.07, "isotope": "2H", "quadrupole_coupling_size_MHz": 0.196, "highest_NQR_line_MHz": 0.151}, "H26": {"Vzz_1e21_V_per_m2": 2.85, "asymmetry": 0.11, "isotope": "2H", "quadrupole_coupling_size_MHz": 0.197, "highest_NQR_line_MHz": 0.153}, "H27": {"Vzz_1e21_V_per_m2": 2.8, "asymmetry": 0.09, "isotope": "2H", "quadrupole_coupling_size_MHz": 0.194, "highest_NQR_line_MHz": 0.149}, "H28": {"Vzz_1e21_V_per_m2": 2.77, "asymmetry": 0.08, "isotope": "2H", "quadrupole_coupling_size_MHz": 0.191, "highest_NQR_line_MHz": 0.147}, "N1": {"Vzz_1e21_V_per_m2": -7.62, "asymmetry": 0.21, "isotope": "14N", "quadrupole_coupling_size_MHz": 3.76, "highest_NQR_line_MHz": 3.02}, "N2": {"Vzz_1e21_V_per_m2": -7.59, "asymmetry": 0.2, "isotope": "14N", "quadrupole_coupling_size_MHz": 3.75, "highest_NQR_line_MHz": 3.0}, "Br1": {"Vzz_1e21_V_per_m2": 73.7, "asymmetry": 0.11, "Vzz_axis": "towards a neighbouring C", "isotope": "79Br", "quadrupole_coupling_size_MHz": 550, "highest_NQR_line_MHz": 276}, "Br2": {"Vzz_1e21_V_per_m2": 73.4, "asymmetry": 0.1, "Vzz_axis": "towards a neighbouring C", "isotope": "79Br", "quadrupole_coupling_size_MHz": 548, "highest_NQR_line_MHz": 274}}}, "ground_state": {"method": "r²SCAN+rVV10", "program": "dft", "energy_above_hull_meV_per_atom": 265, "magnetic_order": "none"}, "notes_on_the_results": {"notes": ["By Löwdin's projections, Br1's p orbital along the axis of Vzz holds 1.21 electrons, and the two across it 1.94 each on average; Br2's p orbital along the axis of Vzz holds 1.21 electrons, and the two across it 1.94 each on average. These counts move charge from anions to cations, so they compare only between sites with like neighbours, and to about 0.03 electron. In our tests such counts followed large changes of a gradient, but not always those of about 10%.", "The remaining notes are on the crystal's structure and ground state.", "The crystal's relaxation moved far from the starting structure.", "Its volume ends 7% smaller and its cell's b ends 8% shorter than in the measured structure from which it began. The calculation leaves out thermal and zero-point expansion."]}, "run_times": {"this_property": ["r²SCAN+rVV10 single point with electric field gradients (68 atoms, 60 k-points): 40 s on 16 vCPUs (AMD EPYC).", "r²SCAN+rVV10 single point (68 atoms, 60 k-points): 62 s on 16 vCPUs (AMD EPYC).", "Together these used 27 vCPU-minutes."]}}